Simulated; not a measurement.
{"formula": "BeTe0.246Se0.754", "space_group": "F-43m", "property": "random alloy", "of": {"alloy": "BeTe1-xSex", "x": 0.754}, "method": {"name": "r²SCAN on a special quasirandom cell of 130 atoms, at 0 K and without the entropy of mixing; the gap is HSE06's without spin–orbit coupling, self-consistent on one k-point, plus what a dense mesh adds in the end members, and with degenerate band edges averaged", "program": "The DFT code, and icet 4.0 for the arrangement", "known_error": "In our tests on 14 alloys of tetrahedral semiconductors, the gap (with spin–orbit coupling, where that was calculated) was on average 0.2 eV narrower than the measured one (mostly at low temperature); and outside the nitrides the bowing was on average 0.1 eV off, and usually too small."}, "notes": ["The distances are means over each shared site's 4 nearest atoms.", "The formation energy is relative to hcp Be, trigonal Se and trigonal Te."], "values": {"band_gap_eV": 3.07, "band_gap_with_spin_orbit_eV": 2.88, "gap_type": "indirect", "valence_top_at": "Γ", "conduction_bottom_at": "X", "bowing_at_this_x_eV": 1.22, "bowing_with_spin_orbit_eV": 1.28, "end_members_gaps_in_this_structure_eV": {"BeTe": 2.7, "BeSe": 3.49}, "mixing_energy_meV_per_atom": 27.6, "interaction_parameter_eV_per_shared_site": 0.298, "formation_energy_eV_per_atom": -0.794, "density_g_per_cm3": 4.49, "volume_Å3_per_atom": 18.47, "volume_above_vegards_law_percent": 0.2, "mean_nearest_neighbour_distances_Å": {"Be–Te": 2.4, "Be–Se": 2.26}}, "structure": {"cell": {"a": 5.287}, "sites": [["Be", "4a", 0, 0, 0], [{"Te": 0.246, "Se": 0.754}, "4c", 0.25, 0.25, 0.25]], "relaxed_in": "r²SCAN", "starting_structure": "one between the relaxed BeTe and BeSe, both begun in the structure of BeTe, which is a calculated one from the Materials Project"}, "ground_state": {"method": "r²SCAN", "program": "dft", "energy_above_hull_meV_per_atom": 28}, "notes_on_the_results": {"notes": ["The gap with spin–orbit coupling is HSE06's, less the 0.19 eV that the coupling takes from r²SCAN's gap in this cell.", "The structure is the supercell's average, in BeTe's symmetry, and the atoms lie up to 0.21 Å from its sites. A learned potential took the relaxation's first steps, and DFT finished it."]}, "run_times": {"this_property": ["r²SCAN single point, 3 runs (2 atoms): from 3 s (5×5×5 k-mesh) to 4 s (9×9×9 k-mesh) on 4 vCPUs (Intel Xeon), summing to 11 s.", "r²SCAN relaxation (2 atoms, 6×6×6 k-mesh, 4 steps): 5 s on 4 vCPUs (Intel Xeon).", "r²SCAN single point with band energies, 2 runs (2 atoms, 6×6×6 k-mesh): 4 s (bands at 5 k-points) and 6 s (bands at 52 k-points) on 4 vCPUs (Intel Xeon).", "r²SCAN+SOC single point with band energies, 2 runs (2 atoms, 5×5×5 k-mesh): 4 s (bands at 9 k-points) and 5 s (with a search for the band edges over many further k-points) on 4 vCPUs (Intel Xeon).", "The learned potential PET-MAD, first guess at the structure, which DFT may not use (2 atoms): 9 s on 4 vCPUs (AMD EPYC).", "r²SCAN single point, 4 runs (2 atoms): from 4 s (7×7×7 k-mesh, spin-polarised) to 9 s (520 k-points) on 4 vCPUs (AMD EPYC), summing to 25 s.", "r²SCAN relaxation (2 atoms, 7×7×7 k-mesh, 4 steps): 5 s on 4 vCPUs (AMD EPYC).", "r²SCAN relaxation (130 atoms, 2×2×2 k-mesh, 4 steps): 94 s on 16 vCPUs (AMD EPYC).", "r²SCAN single point with band energies, 4 runs (2 atoms): from 3 s (7×7×7 k-mesh, bands at 68 k-points) to 6 s (65 k-points, bands at 2 k-points) on 4 vCPUs (AMD EPYC), summing to 18 s.", "r²SCAN single point with band energies (130 atoms, 1 k-point, bands at 4 k-points): 33 s on 16 vCPUs (AMD EPYC).", "The learned potential PET-MAD, relaxations of the shaken end members, with the choice of their supercell (130 atoms): 77 s on 4 vCPUs (AMD EPYC).", "HSE06 single point with band energies, 4 runs (2 atoms, bands at 2 k-points): from 5 s (6×6×6 k-mesh) to 10 s (65 k-points) on 16 vCPUs (AMD EPYC), summing to 28 s.", "icet and the learned potential PET-MAD, search for a special quasirandom structure, and its relaxation to start DFT from (130 atoms): 49 s on 4 vCPUs (AMD EPYC).", "r²SCAN+SOC single point with band energies, 2 runs (2 atoms, 65 k-points, bands at 2 k-points): 7 to 9 s each on 4 vCPUs (AMD EPYC).", "r²SCAN+SOC single point with band energies (130 atoms, 1 k-point, bands at 2 k-points): 2.6 min on 16 vCPUs (AMD EPYC).", "HSE06 single point with unfolded bands (130 atoms, 1 k-point, bands at 2 k-points): 22 min on 32 vCPUs (AMD EPYC).", "Together these used 13 vCPU-hours.", "Of these, the runs added for a random alloy's supercell (methods run: r²SCAN, a learned potential, HSE06, r²SCAN+SOC) used 13 vCPU-hours.", "A calculation may also rest on runs that weren't added for it.", "Its runs, timed or not, include those on its pure end members."]}}